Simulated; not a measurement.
{"formula": "YCrO4", "space_group": "I4_122", "property": "electric field gradients and quadrupole couplings", "method": {"name": "r²SCAN+U (U = 1 eV on Cr)", "program": "dft", "known_error": "In our tests on 74 crystals, none a known magnet or with a U, 83 quadrupole couplings lay typically 10% from the measured ones, but small ones can be far off, and in four salts with nearly degenerate d orbitals Fe's Mössbauer splittings were mostly 1.6 to 3 times too large."}, "notes": ["The gradients are for atoms at rest. Vzz is the tensor's principal value of largest size. A coupling is the size of eQVzz/h, for the isotope's tabulated quadrupole moment Q (Stone, IAEA, INDC(NDS)-0833, 2021).", "The gradients are those of the magnetic state, whose order, uneven filling of the orbitals or slight distortion can give a site a gradient or an asymmetry that the structure's symmetry forbids. Where it makes a site's atoms differ, the largest is given. An NQR line leaves out the hyperfine field of that order, which would split it.", "The remaining notes are on the crystal's structure and ground state.", "r²SCAN+U can choose the wrong magnetic order, or give one to a crystal that really has none.", "With a U, an order of the d orbitals can distort a crystal far more than it really does."], "caution": "Some of these results are doubtful; see the notes after them.", "structure": {"cell": {"a": 7.114, "c": 6.245}, "sites": [["Y", "4a", 0, 0, 0], ["Cr", "4b", 0, 0, 0.5], ["O", "16g", 0.0049, 0.6828, 0.9237]], "relaxed_in": "r²SCAN+U (U = 1 eV on Cr)", "starting_structure": "a measured one from the Crystallography Open Database"}, "values": {"sites": {"Y": {"Vzz_1e21_V_per_m2": 2.57, "asymmetry": 0.62}, "Cr": {"Vzz_1e21_V_per_m2": 10.6, "asymmetry": 0.3, "isotope": "53Cr", "quadrupole_coupling_size_MHz": 38.6, "highest_NQR_line_MHz": 19.6}, "O": {"Vzz_1e21_V_per_m2": -4.24, "asymmetry": 0.98, "isotope": "17O", "quadrupole_coupling_size_MHz": 2.62, "highest_NQR_line_MHz": 0.696}}}, "ground_state": {"method": "r²SCAN+U", "program": "dft", "energy_above_hull_meV_per_atom": 0, "magnetic_order": "ferromagnetic"}, "notes_on_the_results": {"notes": ["By Löwdin's projections, O's p orbital along the axis of Vzz holds 1.71 electrons, and the two across it 1.58 each on average. These counts move charge from anions to cations, so they compare only between sites with like neighbours, and to about 0.03 electron. So small an imbalance says little about the gradient.", "Where the asymmetry is near 1, Vzz's sign and axis say little.", "The remaining notes are on the crystal's structure and ground state.", "The crystal's structure is within 0.1 Å of space group I4_1/amd.", "The crystal's relaxation began in space group I4_1/amd with 12 atoms in the primitive cell, and didn't keep that symmetry.", "The electrons with a U may settle in several states, and this is the lowest that a search found in this cell.", "In our tests on oxides of tetravalent or pentavalent Cr, so narrow a gap in r²SCAN with a U was typically a quarter of HSE06's. So it may be several times too narrow, though the only one that we could set against measurement was too wide."]}, "run_times": {"this_property": ["r²SCAN+U single point with electric field gradients (12 atoms, 256 k-points, spin-polarised): 55 s on 4 vCPUs (AMD EPYC).", "r²SCAN+U single point (12 atoms, 256 k-points, spin-polarised): 53 s on 4 vCPUs (Intel Xeon).", "Together these used 7.2 vCPU-minutes."]}}